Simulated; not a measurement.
{"step": "CH3C(CH)NH2* → CH3C(C)NH2* + H*", "face": "Pt(111)", "about": "Part of a network of reactions for the thermal atomic layer deposition of Pt on itself. The slab was cut from the crystal at rev-vdW-DF2's lattice (a = 3.954 Å), and is 6.8 Å thick, with its lowest 50% of atoms held. In rev-vdW-DF2's tests of this slab with Cl, CO and an adatom, a finer k-mesh than the energies' moved an energy of adsorption by up to 0.02 eV (1.5%), a wider cell (where the site was the same) by 0.03 eV (1.7%), and more held layers by 0.04 eV (2.7%), where the percentages are of those energies' mean size.", "method": "Plane-wave PAW DFT in our DFT code. rev-vdW-DF2 made the structures and vibrations, from starts that learned potentials proposed, and r²SCAN+rVV10, optB88-vdW and RPBE are single points on those structures. optB88-vdW is close kin to rev-vdW-DF2, so their agreement shows little, and RPBE has no dispersion, so it binds large fragments too weakly. A star marks what is adsorbed. Each fragment is alone in its cell on a clean face, where a film that grows is crowded and rough. Energies are electronic, with no zero-point energy unless they say so. The slab is Pt76, with its lowest 38 atoms held, in a cell of 1.29 nm² by 25 Å, with a dipole correction. Its k-mesh is 2×2 shifted for structures and 3×3 shifted for energies, which are extrapolated from a Gaussian smearing of 0.2 eV. Each energy had a search for lower electronic states. rev-vdW-DF2's also tested for a magnet, and the other methods have spin only where it found one. Wavenumbers are with the slab held still, so by the reduced mass the stretch of a bond to one of its atoms is too low, by up to about half where that atom is much the lighter. Reactants and products are each at their lowest found, and apart, from runs that aren't among those timed here. Atoms count as bonded within 1.22 times the sum of their covalent radii plus 0.1 Å, and hollows of different stacking aren't told apart.", "search": "The learned potential PET-MAD began 18 scans and 40 guesses with the bonds half made, and refined the lowest, which it also tried at 24 other places. Another learned potential climbed from 32 copies of the lowest tops. DFT tried 3 of the lowest paths, and a lower one may exist. Moves between sites and conformers are taken to be faster than the step. One calculator jumped between all these structures, which is the likely cause of any warning on its trajectory's energy.", "known_errors": ["Against 15 barriers of small molecules on Ru, Rh, Ir and NiAl, derived from measurements (three are those of functionals that match molecular beams, one of them RPBE), the mean absolute error was 0.41 eV (46% of the mean size) in rev-vdW-DF2, 0.50 (55%) in r²SCAN+rVV10, 0.35 (39%) in optB88-vdW and 0.16 (18%) in RPBE. On average rev-vdW-DF2 put the 7 from the gas 0.56 eV (77%) too low, the 5 splittings on the surface 0.29 eV (31%) too low and the 3 recombinations 0.28 eV (22%) too high. In rev-vdW-DF2, 29 differences between them of over 0.2 eV (0.87 on average) were 58% off, and 86% had the right sign. So rev-vdW-DF2 missed our pass mark (0.2 eV and 25%, with differences under 50% off and 85% right in sign). RPBE met it. Trends between faces are barely tested. No measured case had a halogen, a precursor or a large ligand, or was on Mo or a silicide.", "A random 162 steps were searched again on PET-MAD alone, about three times as hard and from another seed. In rev-vdW-DF2 its top was over 0.1 eV lower (about 14% of a typical barrier) in 24, and that much higher in 11. Only 10 of the lower ones were converged saddles that lead to the products, and those were at most 0.5 eV lower.", "As a test of the program alone, VASP made r²SCAN+rVV10 single points on the same structures for 1099 steps of smaller fragments without spin. Its barriers differed from our DFT code's by a mean 0.004 eV (0.6% of their mean size), and by at most 0.03."], "outcome": "The top is a saddle that was converged on DFT's forces, with a negative curvature along its mode. DFT relaxations from its two sides gave the structures before and after it. Those could stop at 0.05 eV/Å, so either may be a shelf and no true minimum.", "top_above_the_reactants_eV": {"rev-vdW-DF2": 0.49, "r²SCAN+rVV10": 0.48, "optB88-vdW": 0.53, "RPBE": 0.35, "range": "0.18 eV, 39% of their mean size (0.05 eV without RPBE)"}, "reaction_energy_eV": {"rev-vdW-DF2": -0.36, "r²SCAN+rVV10": -0.4, "optB88-vdW": -0.33, "RPBE": -0.56, "range": "0.23 eV, 56% of their mean size (0.07 eV without RPBE)", "signs": "agree"}, "rates": {"about": "By transition-state theory, at kT/h over the highest in free energy of the top and the two sides, with no tunnelling, diffusion or count of equivalent paths. Where two fragments meet, a constant is per site, and is to be multiplied by both coverages. The adsorbate's atoms vibrate harmonically on a rigid slab, with imaginary modes and those under 50 cm⁻¹ raised to that, which understates the entropy of what is loosely bound.", "°C": [200, 300, 400], "forward": {"rev-vdW-DF2_zero_point_change_to_the_top_eV": -0.15, "rev-vdW-DF2_prefactor_over_the_top_at_300_°C_per_s": "1.2e+14", "log10_rate_constant_per_s": {"rev-vdW-DF2": [10.4, 11.2, 11.7], "r²SCAN+rVV10": [10.5, 11.2, 11.7], "optB88-vdW": [10.0, 10.8, 11.4], "RPBE": [11.9, 12.3, 12.7], "range": [1.9, 1.5, 1.3], "range_without_RPBE": [0.5, 0.4, 0.3]}}, "backward": {"rev-vdW-DF2_zero_point_change_to_the_top_eV": 0.01, "rev-vdW-DF2_prefactor_over_the_top_at_300_°C_per_s": "3.6e+12", "log10_rate_constant_per_s": {"rev-vdW-DF2": [3.4, 5.0, 6.2], "r²SCAN+rVV10": [3.0, 4.7, 5.9], "optB88-vdW": [3.3, 5.0, 6.1], "RPBE": [2.7, 4.5, 5.7], "range": [0.7, 0.5, 0.5], "range_without_RPBE": [0.4, 0.3, 0.3]}}}, "in_rev-vdW-DF2": {"apart": {"CH3C(CH)NH2*": "C to 2 Pt; C to 1 Pt; N to 1 Pt", "CH3C(C)NH2*": "C to 3 Pt", "H*": "H to 3 Pt"}, "along_the_path": {"before": {"eV_against_the_top_on_the_structures_mesh": -0.16, "parting_C1–H2_Å": 1.11, "bonded": "C to 2 Pt"}, "top": {"eV_against_the_top_on_the_structures_mesh": 0.0, "parting_C1–H2_Å": 1.41, "bonded": "C to 3 Pt; H to 1 Pt"}, "after": {"eV_against_the_top_on_the_structures_mesh": -0.6, "parting_C1–H2_Å": 2.57, "bonded": "C to 3 Pt; H to 1 Pt"}}, "at_the_top": {"bonds_to_the_slab_Å": {"C1–Pt(s)": [2.0, 2.1, 2.12], "H2–Pt(s)": [1.66]}, "own_bonds_Å": {"C1–C3": 1.44, "C3–C4": 1.5, "C3–N8": 1.34}, "bader_charge_e": 0.21, "bader_charges_e": {"C1": -0.26, "C3": 0.52, "C4": 0.03, "N8": -1.1}, "work_function_eV": {"clean": 5.95, "with_it": 4.76}, "d_band_centre_of_the_bonded_atoms_when_clean_eV": -2.18, "largest_move_of_a_slab_atom_Å": 0.19, "wavenumbers_cm-1": "547i 65 96 129 164 238 301 384 448 471 540 569 624 666 874 993 1006 1062 1339 1354 1381 1422 1439 1576 1857 2932 3000 3027 3304 3525", "structure_Å": "C1 0.00 0.00 1.24; H2 -0.36 -1.29 1.68; C3 -0.37 0.74 2.42; C4 -1.59 0.42 3.23; H5 -1.29 -0.13 4.13; H6 -2.10 1.34 3.54; H7 -2.30 -0.19 2.65; N8 0.51 1.61 2.95; H9 1.34 1.86 2.40; H10 0.19 2.28 3.65; Pt(s) 1.63 0.17 0.10; Pt(s) -0.76 -1.62 0.10; Pt(s) -1.10 1.36 0.07"}}, "run_times": ["a search for a fragment's poses with the learned potential PET-MAD (86 atoms): 703 s on 16 vCPUs (Intel Xeon).", "a search for a step's saddles with the learned potential PET-MAD (86 atoms): 1,289 s on 16 vCPUs (Intel Xeon).", "rev-vdW-DF2 search for a saddle and its ends in our DFT code, with the learned potential PET-MAD choosing the steps (86 atoms): 984 s on 16 vCPUs (AMD EPYC).", "rev-vdW-DF2 relaxation of a slab in our DFT code (76 atoms): 85 s on 16 vCPUs (Intel Xeon).", "rev-vdW-DF2 single point on a slab in our DFT code, with a search for lower electronic states, 3 runs (76 to 86 atoms): 26 to 585 s each on 16 vCPUs (AMD EPYC, Intel Xeon).", "r²SCAN+rVV10 single point on a slab in our DFT code, with a search for lower electronic states, 2 runs (76 to 86 atoms): 201 to 288 s each on 16 vCPUs (AMD EPYC).", "optB88-vdW single point on a slab in our DFT code, with a search for lower electronic states, 2 runs (76 to 86 atoms): 98 to 106 s each on 16 vCPUs (AMD EPYC).", "RPBE single point on a slab in our DFT code, with a search for lower electronic states, 2 runs (76 to 86 atoms): 73 to 88 s each on 16 vCPUs (AMD EPYC, Intel Xeon).", "searches for saddles and their ends with a learned potential, and not DFT (86 atoms): 24 s on one shared H100.", "rev-vdW-DF2 force constants of an adsorbate by finite differences in our DFT code, 2 runs (86 atoms): 737 to 888 s each on 16 vCPUs (AMD EPYC, Intel Xeon)."]}